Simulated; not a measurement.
{"formula": "Rb2CdNp3O12", "space_group": "C2/c", "property": "refractive index and optical absorption", "method": {"name": "r²SCAN by independent particles, moved to HSE06's gap, without excitons, local fields, phonons or spin–orbit coupling", "program": "dft", "known_error": "We have no test on magnets, and in our tests on 54 other crystals with direct gaps over 1.2 eV, it missed the refractive index measured below the gap by 3% on average."}, "notes": ["Spin–orbit coupling, which is left out, splits a partly filled f shell, and may change the gap and this spectrum markedly.", "The onsets share the error of HSE06's gap. We have no test on such magnets, and in our tests on four magnetic dioxides of actinides HSE06 missed the measured gap by 0.3 eV on average.", "Coordinates of k are in the reciprocal axes of the conventional cell.", "The remaining notes are on the crystal's structure and ground state.", "A partly filled 5f shell has several states in r²SCAN, and a calculation can end in one that is up to 0.1 eV per atom above the lowest, with another gap and another ranking of the magnetic orders. An order of the 5f electrons can distort a crystal far more here than it really does: in our tests it strained a cubic one by 3.5%.", "The ground state's moments on neptunium are the spins alone, without the orbital moments that spin–orbit coupling brings. The real moments on neptunium, and their order, may be quite different, or they may vanish.", "r²SCAN puts the filled 5f levels of neptunium too high and the empty ones too low, so the real gap may be much wider than r²SCAN's, as it was by 1.5 to 2 eV in our tests of three dioxides.", "The ground state's band edges weren't searched for again with spin–orbit coupling, so its gap with that may be too wide. The ground state's two gaps alone don't show whether spin–orbit coupling has inverted the bands.", "With spin–orbit coupling a gap in r²SCAN is usually too narrow, unless the bands are inverted, so it needn't be nearer the real one than the gap without.", "r²SCAN can choose the wrong magnetic order, or give one to a crystal that really has none."], "caution": "Some of these results are doubtful; see the notes after them.", "structure": {"cell": {"a": 12.883, "b": 7.971, "c": 13.826, "beta": 110.21}, "sites": [["Rb", "8f", 0.1836, 0.1815, 0.3133], ["Cd", "4c", 0.25, 0.25, 0], ["Np", "4a", 0, 0, 0], ["Np", "4b", 0, 0.5, 0], ["Np", "4e", 0, 0.7573, 0.25], ["O", "8f", 0.0238, 0.0494, 0.658], ["O", "8f", 0.0249, 0.2629, 0.4625], ["O", "8f", 0.0253, 0.4265, 0.6553], ["O", "8f", 0.1512, 0.0391, 0.0347], ["O", "8f", 0.1518, 0.2395, 0.8265], ["O", "8f", 0.152, 0.4585, 0.0377]], "relaxed_in": "r²SCAN", "starting_structure": "a calculated one from the Alexandria database"}, "values": {"refractive_index_at_long_wavelengths": 1.96, "electronic_permittivity": 3.84, "refractive_index_at_589_nm": 2.02, "refractive_index_at_589_nm_by_polarisation": {"nearly perpendicular to the bc plane": 1.98, "at 3° from c": 2.04, "along b": 2.05}, "birefringence_at_long_wavelengths": 0.034, "birefringence_at_589_nm": 0.066, "abbe_number": 19, "onset_of_direct_absorption_at_1_per_μm_eV": 2.94, "onset_above_band_gap_eV": 0.04, "onset_of_direct_absorption_at_10_per_μm_eV": 4.29, "direct_absorption_at_589_nm_per_μm": 0, "efficiency_of_an_ideal_solar_cell_0.5_μm_thick_by_direct_absorption_percent": 1.4}, "ground_state": {"method": "r²SCAN", "program": "dft", "energy_above_hull_meV_per_atom": 55, "magnetic_order": "ferromagnetic", "kind_of_order_is_decided_in_this_method": false}, "notes_on_the_results": {"notes": ["Every transition is moved up by 2.31 eV, which makes the least direct gap 2.94 eV, as in HSE06. The band gap in HSE06 is 2.90 eV, and without a phonon or the flip of a spin nothing is absorbed between the two.", "The transition across r²SCAN's least direct gap, at the zone-boundary point k = (0.5, 0.5, 0), is forbidden or nearly so: its Kane energy 2|p|²/m is under 0.01 eV. No transition at that point up to 3.0 eV higher has a mean Kane energy of 1 eV.", "Some polarisation reaches 1 per μm at 2.94 eV, but from 3.03 to 3.96 eV none does, and only at 4.40 eV do they all. The first polarisation lies along b and the last perpendicular to the bc plane, 90° apart. In between, the strongest absorption falls back to 0.00 per μm, at 3.15 eV.", "Up to 10 eV, the mean ε₂, smoothed by 0.1 eV, has peaks of 4.1 at 4.7 eV, 3.6 at 7.6 eV and 3.7 at 9.3 eV.", "Sunlight (AM1.5G) offers 2.5 mA/cm² above the band gap of 2.90 eV, of which a film 500 nm thick on a mirror, with no reflection at its front, absorbs 0.6. With only the radiative loss of a perfect absorber with that gap, a film's efficiency would be 1.4%. That is as uncertain as the absorption near the edge.", "The shift exceeds the gap that it corrects, so the strength of the absorption near the edge is uncertain. Where that absorption is strong, the index is uncertain too, even at long wavelengths. In a magnet one shift for all transitions is crude, and those within an ion's own shell, which colour many such crystals, are missing. With Np, spin–orbit coupling could lower the edge by anything from almost nothing to about 1.2 eV, and no value from this spectrum is corrected for that. If p, d or f levels of Np form a band edge, spin–orbit coupling mixes them, which can brighten a weak or forbidden transition, though not one that parity forbids, and can shrink the spread between polarisations. r²SCAN misplaces the f levels of Np, so the transitions from or to them are unreliable.", "A weaker band lies below the main absorption, and the onset at 1 per μm may be either's.", "The remaining notes are on the crystal's structure and ground state.", "The crystal's relaxation began in space group R-3m with 18 atoms in the primitive cell, and didn't keep that symmetry.", "The magnetic order is undecided, since the orders that were compared may have ended in different structures or states."]}, "run_times": {"this_property": ["HSE06 single point with band energies, 2 runs (36 atoms, 15 k-points, bands at 6 k-points, spin-polarised): 14 to 15 min each on 32 vCPUs (Intel Xeon).", "PBEsol+U single point, 2 runs (36 atoms, 4 k-points, spin-polarised): 77 to 83 s each on 4 vCPUs (Intel Xeon).", "PBEsol+U search for the lowest filling of the orbitals (36 atoms, 4 k-points, spin-polarised, light settings): 5.1 min on 4 vCPUs (Intel Xeon).", "r²SCAN single point with independent-particle optics, 2 runs (36 atoms, 64 k-points, spin-polarised): 5.1 min (1 k-point for the optics, 121 empty bands) and 32 min (203 empty bands, k·p interpolation between the k-points) on 16 vCPUs.", "Together these used 26 vCPU-hours."]}}